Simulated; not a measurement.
{"formula": "OsAl", "space_group": "Pm-3m", "property": "Bader charges", "method": {"name": "r²SCAN, with Bader's analysis of the density", "program": "our DFT code", "known_error": "In our tests on over 100 crystals, our DFT code's and VASP's mean charges of an element differed by 0.01 e in the median, and by about 0.3 e at most, in perchlorates, where our DFT code's match a calculation with all the electrons."}, "notes": ["A Bader charge is not an oxidation state: in a salt it's usually smaller, and in an alloy it also counts how the atoms share the space.", "Our own script averages the atoms' charges, and gives any maximum of the density on a bond between two like atoms of a non-metal or metalloid to those atoms.", "Electrons between the atoms, as in an electride, count as an atom's unless the density has a maximum there.", "The values leave out spin–orbit coupling."], "values": {"mean_charges_e": {"Os": -2.25, "Al": 2.25}, "mean_basin_volumes_Å3": {"Os": 22.8, "Al": 4.1}}, "structure": {"cell": {"a": 2.997}, "sites": [["Os", "1a", 0, 0, 0], ["Al", "1b", 0.5, 0.5, 0.5]], "relaxed_in": "r²SCAN", "starting_structure": "a calculated one from the Materials Project"}, "ground_state": {"method": "r²SCAN", "program": "our DFT code", "energy_above_hull_meV_per_atom": 30, "magnetic_order": "none"}, "run_times": {"this_property": ["Our DFT code, r²SCAN single point with Bader charges (2 atoms, 8,788 k-points): 4 s on 4 vCPUs (AMD EPYC)."]}}